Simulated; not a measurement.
{"title": "Te in place of Ge, by its depth in Ge(001)-2×1", "sort": "surface segregation", "process": "epitaxy on Ge from the vapour, or its doping, pretreatment or contamination", "equation": "Te (deep) + Ge (shallow) → Te (shallow) + Ge (deep)", "surface": "Ge(001)-2×1: rows of dimers, four to a cell. It is clean.", "series": [{"series": "surface segregation, as the dopant changes (crystal: Ge; face: (001)-2×1; cover: none; in a cell of four dimers)", "what_changes": "the dopant", "here": "Te"}, {"series": "surface segregation, as the crystal changes (dopant: Te; face: (001)-2×1; cover: none)", "what_changes": "the crystal", "here": "Ge, in a cell of four dimers"}, {"series": "surface segregation, as the face changes (dopant: Te; crystal: Ge; cover: none)", "what_changes": "the face", "here": "(001)-2×1, in a cell of four dimers"}, {"series": "surface segregation, as the cover changes (dopant: Te; crystal: Ge; face: (001)-2×1; in a cell of four dimers)", "what_changes": "the cover", "here": "none"}, {"series": "surface segregation, as the strain changes (dopant: Te; crystal: Ge; face: (001)-2×1; cover: none; in a cell of four dimers)", "what_changes": "the strain", "here": "none"}], "method": {"slab": "The slab has 14 atomic layers, and was built at the bulk's r²SCAN+rVV10 lattice constants. Its lowest two layers are held, as is the underside's ending of H. The top's reconstruction and cover were chosen, and weren't tested against others. The dopant was relaxed from the lattice's sites, and from those with four neighbours in the lattice also with one bond stretched. No other form, such as an interstitial, was searched for. For this record DFT relaxed all but the 32 held atoms of the slab's 128 (Ge₁₁₁H₁₆Te), in a periodic cell of 11.31 by 11.31 Å at 90° (1.28 nm²) that is 32.5 Å high.", "dft": "Plane-wave PAW DFT in our DFT code, with a cutoff of 510 eV (around which the plane waves fade out), a 2×2 mesh of k-points shifted from Γ by 0.5 and 0.5 of a step, Gaussian smearing of 0.02 eV and a dipole correction. Structures were converged on r²SCAN+rVV10's own forces, to 0.03 eV/Å unless a doubt says otherwise, by our optimiser, in which a learned potential only chooses the next point. Each energy is then a single point with a search for lower electronic states, magnetic ones included. The values in HSE06-D3(BJ), rev-vdW-DF2 and RPBE are such single points on r²SCAN+rVV10's structures, and not those methods' own minima or saddles. RPBE has no dispersion term, so can put a state that dispersion binds, as it does a large adsorbed molecule, far too high.", "search": "Each slab was relaxed by DFT from the built lattice, with no search for rebuilt forms, so a lower form may exist.", "warnings": "The optimiser's points go through the program's interface for dynamics, which can warn of a trajectory's energy whenever the search jumps to an unrelated structure. A real change of electronic state at a given structure shows against its single point, and is then listed as a doubt."}, "known_errors": ["This sort of step missed our check against measurements. Against 6 measured segregation enthalpies on Si(001) and Ge(001), r²SCAN+rVV10 was off by 0.29 eV on average (53% of their mean size), and too low in 4. On the same structures the error was 0.30 eV (53%) in HSE06-D3(BJ), 0.26 eV (47%) in rev-vdW-DF2, 0.28 eV (51%) in RPBE. Of 9 differences over 0.3 eV between those cases, r²SCAN+rVV10 had the right sign in 8, and was off by 0.39 eV (72%) on average. The references are all one laboratory's, from growth that may not have reached equilibrium, and no compound was checked.", "On our structures, mostly of non-metals, VASP's single points repeated 133 of r²SCAN+rVV10's barriers to 0.008 eV on average (1% of their mean size), and 159 reaction energies to 0.012 eV (1%). A finer k-mesh moved such values by under 0.01 eV on average (under 1%), and by 0.17 eV at most.", "Segregation energies can depend more on the k-mesh than that average, where the dopant gives a carrier. A dopant can also give its carrier to the surface's own states, and its energy then needn't have levelled off by the deep reference's layer.", "Energies are electronic ones, extrapolated to no smearing, with no zero-point, thermal or entropy terms and no spin–orbit coupling. They hold for this slab and coverage, and the slab's size wasn't varied for this case."], "doubts": ["Some of these results are doubtful; see the notes after them."], "values": [{"quantity": "segregation energy to the top atomic layer", "definition": "The neutral slab's energy with the Te atom there, less that with it in the ninth atomic layer, so it's negative where the shallower site is favoured. There is one Te atom to 128 Å² of the face, so neither state is the dilute bulk's.", "eV": {"r²SCAN+rVV10": -3.27, "HSE06-D3(BJ)": -3.4, "rev-vdW-DF2": -2.79, "RPBE": -2.93}, "agreement": "The slab's 3 methods with dispersion agree on the sign, and span 0.61 eV, or 19% of r²SCAN+rVV10's value. RPBE, without dispersion, has the same sign as r²SCAN+rVV10."}, {"quantity": "segregation energy to the second atomic layer", "definition": "As for the value before, at this site.", "eV": {"r²SCAN+rVV10": -1.69, "HSE06-D3(BJ)": -1.85, "rev-vdW-DF2": -1.48, "RPBE": -1.6}, "agreement": "The slab's 3 methods with dispersion agree on the sign, and span 0.37 eV, or 22% of r²SCAN+rVV10's value. RPBE, without dispersion, has the same sign as r²SCAN+rVV10."}, {"quantity": "segregation energy to the third atomic layer (between the dimer rows)", "definition": "As for the value before, at this site.", "eV": {"r²SCAN+rVV10": -0.81, "HSE06-D3(BJ)": -0.87, "rev-vdW-DF2": -0.55, "RPBE": -0.69}, "agreement": "The slab's 3 methods with dispersion agree on the sign, and span 0.32 eV, or 40% of r²SCAN+rVV10's value. RPBE, without dispersion, has the same sign as r²SCAN+rVV10."}, {"quantity": "segregation energy to the third atomic layer (under a dimer row)", "definition": "As for the value before, at this site.", "eV": {"r²SCAN+rVV10": -1.09, "HSE06-D3(BJ)": -1.21, "rev-vdW-DF2": -0.97, "RPBE": -1.09}, "agreement": "The slab's 3 methods with dispersion agree on the sign, and span 0.24 eV, or 22% of r²SCAN+rVV10's value. RPBE, without dispersion, has the same sign as r²SCAN+rVV10."}, {"quantity": "segregation energy to the fourth atomic layer (between the dimer rows)", "definition": "As for the value before, at this site.", "eV": {"r²SCAN+rVV10": -0.61, "HSE06-D3(BJ)": -0.58, "rev-vdW-DF2": -0.57, "RPBE": -0.62}, "agreement": "The slab's 3 methods with dispersion agree on the sign, and span 0.04 eV, or 7% of r²SCAN+rVV10's value. RPBE, without dispersion, has the same sign as r²SCAN+rVV10."}, {"quantity": "segregation energy to the fourth atomic layer (under a dimer row)", "definition": "As for the value before, at this site.", "eV": {"r²SCAN+rVV10": -1.03, "HSE06-D3(BJ)": -1.05, "rev-vdW-DF2": -0.73, "RPBE": -0.75}, "agreement": "The slab's 3 methods with dispersion agree on the sign, and span 0.32 eV, or 31% of r²SCAN+rVV10's value. RPBE, without dispersion, has the same sign as r²SCAN+rVV10."}, {"quantity": "segregation energy to the sixth atomic layer", "definition": "As for the value before, at this site.", "eV": {"r²SCAN+rVV10": -0.27, "HSE06-D3(BJ)": -0.26, "rev-vdW-DF2": -0.29, "RPBE": -0.32}, "agreement": "The slab's 3 methods with dispersion agree on the sign, and span 0.03 eV, or 11% of r²SCAN+rVV10's value. RPBE, without dispersion, has the same sign as r²SCAN+rVV10."}], "notes": ["HSE06-D3(BJ)'s values are less sure, since the program warned of the state “Te in the fourth atomic layer (between the dimer rows)” (excitonic instability).", "In HSE06-D3(BJ) the total moment of the state “Te in the sixth atomic layer” and the state “Te in the ninth atomic layer” doesn't fit the number of electrons, since levels are partly filled over the k-points. A state with a gap may lie lower in that method.", "In HSE06-D3(BJ) the atoms' moments differ much from r²SCAN+rVV10's in the state “Te in the sixth atomic layer”.", "rev-vdW-DF2's values are less sure, since the program warned of the state “Te in the third atomic layer (between the dimer rows)” (changed spin)."], "states": {"about": "All of these are r²SCAN+rVV10's, unless a key names another method. An atom's number is its place in the cell, and a bonded neighbour is any atom within about 1.3 times the sum of the covalent radii, which at a saddle can be a mere contact. Bader's charges are left out where their basins were doubtful, and on a slab with covalent bonds between like atoms, where their signs can mislead. Löwdin's are on another scale, and are too positive by the electrons that their orbitals miss, as their mean shows. Atoms' moments are Hirshfeld's. A slab's gap and edges are those of the whole thin slab at its k-points, surface states and underside included, so they aren't the material's own. Those points omit Γ, so they can overstate even the slab's gap, and serve only to compare states. The dipole is the whole cell's, and is positive where its positive end is on top.", "each": [{"state": "Te in the top atomic layer", "formula": "Ge₁₁₁H₁₆Te", "forms_relaxed_by_dft": 2, "bonded_neighbours_Å": {"Te6": "Ge12 2.68, Ge13 2.68, Ge8 2.83"}, "loewdin_charges_e": {"Te6": 0.17, "mean of all atoms": 0.03}, "gap_eV": {"r²SCAN+rVV10": 0.37, "HSE06-D3(BJ)": 0.7}, "band_edges_from_the_vacuum_eV": {"r²SCAN+rVV10": {"highest_filled": -4.85, "lowest_empty": -4.47}, "HSE06-D3(BJ)": {"highest_filled": -4.95, "lowest_empty": -4.25}}, "dipole_e_Å": -0.1, "positions_Å": "Te6 6.05 6.04 25.44; Ge8 8.05 8.04 25.67; Ge12 7.27 4.20 23.93; Ge13 4.20 7.27 23.93"}, {"state": "Te in the second atomic layer", "formula": "Ge₁₁₁H₁₆Te", "forms_relaxed_by_dft": 5, "bonded_neighbours_Å": {"Te12": "Ge22 2.67, Ge6 2.73, Ge20 2.73, Ge4 2.77"}, "loewdin_charges_e": {"Te12": 0.41, "mean of all atoms": 0.03}, "gap_eV": {"r²SCAN+rVV10": 0.35, "HSE06-D3(BJ)": 0.63}, "band_edges_from_the_vacuum_eV": {"r²SCAN+rVV10": {"highest_filled": -4.99, "lowest_empty": -4.64}, "HSE06-D3(BJ)": {"highest_filled": -5.05, "lowest_empty": -4.42}}, "dipole_e_Å": -0.21, "positions_Å": "Ge4 9.02 3.23 25.66; Ge6 6.03 6.20 25.76; Te12 7.08 4.35 24.04; Ge20 5.52 2.68 22.55; Ge22 8.58 5.76 22.34"}, {"state": "Te in the third atomic layer (between the dimer rows)", "formula": "Ge₁₁₁H₁₆Te", "forms_relaxed_by_dft": 3, "bonded_neighbours_Å": {"Te20": "Ge27 2.72, Ge26 2.72, Ge9 2.78, Ge12 2.78"}, "loewdin_charges_e": {"Te20": 0.36, "mean of all atoms": 0.03}, "moments_muB": {"cell": 0.0, "Ge7": -0.48, "Ge8": 0.47}, "gap_eV": {"r²SCAN+rVV10": 0.37, "HSE06-D3(BJ)": 0.59}, "band_edges_from_the_vacuum_eV": {"r²SCAN+rVV10": {"highest_filled": -4.86, "lowest_empty": -4.49}, "HSE06-D3(BJ)": {"highest_filled": -4.88, "lowest_empty": -4.29}}, "dipole_e_Å": -0.3, "positions_Å": "Ge9 4.14 0.99 24.20; Ge12 7.17 4.67 24.20; Te20 5.66 2.83 22.76; Ge26 7.20 1.28 21.13; Ge27 4.12 4.37 21.13"}, {"state": "Te in the third atomic layer (under a dimer row)", "formula": "Ge₁₁₁H₁₆Te", "forms_relaxed_by_dft": 3, "bonded_neighbours_Å": {"Te22": "Ge28 2.66, Ge30 2.66, Ge12 2.75, Ge14 2.75"}, "loewdin_charges_e": {"Te22": 0.4, "mean of all atoms": 0.03}, "gap_eV": {"r²SCAN+rVV10": 0.38, "HSE06-D3(BJ)": 0.67}, "band_edges_from_the_vacuum_eV": {"r²SCAN+rVV10": {"highest_filled": -5.12, "lowest_empty": -4.75}, "HSE06-D3(BJ)": {"highest_filled": -5.21, "lowest_empty": -4.54}}, "dipole_e_Å": -0.32, "positions_Å": "Ge12 6.99 4.29 24.32; Ge14 9.74 7.22 24.24; Te22 8.45 5.62 22.41; Ge28 10.00 4.11 20.87; Ge30 6.96 7.24 20.91"}, {"state": "Te in the fourth atomic layer (between the dimer rows)", "formula": "Ge₁₁₁H₁₆Te", "forms_relaxed_by_dft": 3, "bonded_neighbours_Å": {"Te27": "Ge38 2.73, Ge35 2.73, Ge20 2.75, Ge21 2.76"}, "loewdin_charges_e": {"Te27": 0.35, "mean of all atoms": 0.03}, "gap_eV": {"r²SCAN+rVV10": 0.0, "HSE06-D3(BJ)": 0.0}, "dipole_e_Å": -0.28, "positions_Å": "Ge20 5.81 2.67 22.91; Ge21 2.67 5.81 22.91; Te27 4.26 4.26 21.28; Ge35 2.74 2.74 19.59; Ge38 5.78 5.78 19.58"}, {"state": "Te in the fourth atomic layer (under a dimer row)", "formula": "Ge₁₁₁H₁₆Te", "forms_relaxed_by_dft": 3, "bonded_neighbours_Å": {"Te30": "Ge40 2.65, Ge38 2.66, Ge22 2.69"}, "loewdin_charges_e": {"Te30": 0.29, "mean of all atoms": 0.03}, "gap_eV": {"r²SCAN+rVV10": 0.24, "HSE06-D3(BJ)": 0.4}, "band_edges_from_the_vacuum_eV": {"r²SCAN+rVV10": {"highest_filled": -4.62, "lowest_empty": -4.38}, "HSE06-D3(BJ)": {"highest_filled": -4.57, "lowest_empty": -4.18}}, "dipole_e_Å": -0.32, "positions_Å": "Ge22 8.58 5.56 22.51; Te30 6.93 7.24 21.20; Ge38 5.58 5.56 19.64; Ge40 8.61 8.59 19.66"}, {"state": "Te in the sixth atomic layer", "formula": "Ge₁₁₁H₁₆Te", "forms_relaxed_by_dft": 3, "bonded_neighbours_Å": {"Te44": "Ge52 2.69, Ge54 2.72, Ge36 2.73, Ge38 2.73"}, "loewdin_charges_e": {"Te44": 0.37, "mean of all atoms": 0.03}, "gap_eV": {"r²SCAN+rVV10": 0.0, "HSE06-D3(BJ)": 0.0}, "dipole_e_Å": -0.44, "positions_Å": "Ge36 8.59 2.61 19.94; Ge38 5.48 5.80 19.93; Te44 7.04 4.21 18.35; Ge52 5.52 2.68 16.74; Ge54 8.62 5.79 16.80"}, {"state": "Te in the ninth atomic layer", "formula": "Ge₁₁₁H₁₆Te", "forms_relaxed_by_dft": 3, "bonded_neighbours_Å": {"Te70": "Ge59 2.72, Ge76 2.72, Ge77 2.72, Ge62 2.75"}, "loewdin_charges_e": {"Te70": 0.34, "mean of all atoms": 0.03}, "moments_muB": {"cell": 1.0, "Ge62": 0.11}, "gap_eV": {"r²SCAN+rVV10": 0.0, "HSE06-D3(BJ)": 0.0}, "dipole_e_Å": -0.58, "positions_Å": "Ge59 4.11 4.11 15.64; Ge62 7.25 7.25 15.73; Te70 5.69 5.69 14.09; Ge76 7.23 4.08 12.53; Ge77 4.08 7.23 12.53"}]}, "notes_on_the_results": {"doubts": ["As DFT relaxed the state “Te in the top atomic layer”, Te6–Ge22 and Te6–Ge24 parted.", "As DFT relaxed the state “Te in the fourth atomic layer (under a dimer row)”, Ge7–Ge24 formed.", "The slab is bonded otherwise in the state “Te in the fourth atomic layer (under a dimer row)” than in “Te in the ninth atomic layer” (Ge2–Ge24 formed), so the energy between them includes that rebuilding.", "In the state “Te in the fourth atomic layer (under a dimer row)”, Ge24–Te30 has opened to 3.30 Å, so the dopant doesn't have all of that site's bonds.", "In the deep reference the dopant's electrons are spread out, while with the dopant in a shallower site they're trapped on one or two other atoms. That value includes this trapping, which a hybrid tends to favour.", "The program warned of the electronic state or energy of the state “Te in the third atomic layer (between the dimer rows)” (changed order)."]}, "run_times": ["r²SCAN+rVV10 relaxation in our DFT code, with the learned potential PET-MAD choosing the steps, 25 runs (128 atoms): 161 to 1,342 s each on 16 vCPUs (AMD EPYC, Intel Xeon).", "r²SCAN+rVV10 single point in our DFT code, with a search for lower electronic states, 25 runs (128 atoms): 353 to 2,706 s each on 16 vCPUs (AMD EPYC, AMD EPYC 9755, Intel Xeon, Intel Xeon 6975P-C).", "r²SCAN+rVV10 relaxation in our DFT code, with the learned potential PET-MAD choosing the steps, 8 runs (128 atoms): 234 to 912 s each on 32 vCPUs (AMD EPYC, Intel Xeon).", "r²SCAN+rVV10 single point in our DFT code, with a search for lower electronic states, 8 runs (128 atoms): 573 to 1,153 s each on 32 vCPUs (AMD EPYC, AMD EPYC 9755, Intel Xeon).", "rev-vdW-DF2 single point in our DFT code, with a search for lower electronic states, 6 runs (128 atoms): 213 to 918 s each on 16 vCPUs (AMD EPYC, Intel Xeon).", "RPBE single point in our DFT code, with a search for lower electronic states, 6 runs (128 atoms): 224 to 690 s each on 16 vCPUs (AMD EPYC, Intel Xeon).", "HSE06-D3(BJ) single point in our DFT code, with a search for lower electronic states (128 atoms): 1,352 s on 32 vCPUs (AMD EPYC).", "HSE06-D3(BJ) single point in our DFT code, with a search for lower electronic states, 6 runs (128 atoms): 39 to 58 s each on one H100.", "rev-vdW-DF2 single point in our DFT code, with a search for lower electronic states, 2 runs (128 atoms): 246 to 613 s each on 32 vCPUs (AMD EPYC, Intel Xeon).", "RPBE single point in our DFT code, with a search for lower electronic states, 2 runs (128 atoms): 445 to 808 s each on 32 vCPUs (Intel Xeon).", "HSE06-D3(BJ) single point in our DFT code, with a search for lower electronic states (128 atoms): 2,156 s on 60 vCPUs (Intel Xeon)."]}